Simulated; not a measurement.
{"material": "amorphous BNbO₄ on Si", "family": "amorphous insulators on silicon, germanium and other cubic channels", "design": {"channel": "Si", "host": "B", "guest": "Nb", "share": 0.5, "nitrogen": 0}, "what": "one cell of amorphous BNbO₄", "formula": "Nb18B18O72", "method": "Quenched from the melt with the learned potential PET-MAD, which also gave the vibrations, and relaxed with its cell in r²SCAN (our DFT code). The gap with vibrations is from one snapshot, so its difference from the gap at rest is noisy. A gap is at Γ. It passes over one filled level for every 20 anions, and up to as many empty ones that are spread over fewer than ten atoms. The number of empty levels that are passed over is 0 in r²SCAN, 0 in HSE06, and in dielectric-dependent PBE0 0 at rest and 1 in the snapshot. So those four gaps may not all end on the same level. With no empty level passed over in each, and the same filled ones, the gaps would be 3.61, 4.67, 6.37 and 5.95 eV. Our DFT code is version 0.2.0, and VASP is version 6.6.1, in our patched build r10. PET-MAD gives forces in two ways, as the gradient of its energy and by a quicker direct prediction, which needn't agree with it. This cell was quenched with the gradient, and the glasses in the method's own check against measurements with the direct forces. The optical permittivity is from r²SCAN in VASP.", "check_against_measurements": {"summary": "This method failed its check, against internal photoemission from one group on 12 channels and photoemission from seven groups on silicon. Between channels, a change in the insulator's conduction edge over the channel's valence edge was 0.68 eV off (root mean square), where 0.5 was allowed and predicting no change gives 0.70. A change of insulator was 0.69 eV off for electrons, against 0.64, and 0.87 for holes, against 0.92. Without silica, both were about twice as far off as predicting no change. Against internal photoemission, the conduction edges of insulators other than silica lay 0.5 eV too low on silicon, on average, and 0.5 eV too high on germanium. Barriers for holes were 0.7 eV too high on average, and Al₂O₃'s and HfO₂'s on silicon 0.9 to 2.3 eV too high. Nine of the alloy channels weren't compared, SiGe among them. The channel's gap, which the barrier for electrons subtracts, is unchecked, as are the density, the permittivity and the bonds.", "properties": {}}, "caveats": ["By our own rule, a cell is partly crystallised if its cations' strongest Bragg peak is over half a perfect crystal's. Glassy ones have 0.15 to 0.4 of it, and some lie between.", "The hybrid's gaps of these glasses can miss those of real films by about 2 eV either way. Silica's is 9.9 eV against a measured 8.9 (Afanas'ev and Stesmans, 2000)."], "quench_ps": 14.1, "partly_crystallised": false, "density_g_cm3": 2.702, "optical_permittivity_zz": 2.861, "gap_ev": {"r2scan": 3.606, "hse06": 4.666, "dielectric_dependent_pbe0": 6.373, "dielectric_dependent_pbe0_with_vibrations": 6.028}, "cations": {"B": {"anions_around": 3.056, "median_bond_angstrom": 1.369}, "Nb": {"anions_around": 5.222, "median_bond_angstrom": 1.927}}, "largest_force_left_ev_angstrom": 0.046, "structure_from_learned_potential": {"lattice_angstrom": [[12.34, 0.0, 0.0], [0.0, 12.34, 0.0], [0.0, 0.0, 12.34]], "sites_fractional": [["O", 0.1684, 0.4195, 0.8153], ["O", 0.6122, 0.1579, 0.9488], ["B", 0.7328, 0.1188, 0.2571], ["O", 0.8123, 0.2449, 0.7103], ["O", 0.3654, 0.4715, 0.4101], ["O", 0.1507, 0.6174, 0.8975], ["O", 0.2318, 0.3563, 0.0136], ["O", 0.8243, 0.4093, 0.808], ["O", 0.9669, 0.5029, 0.9038], ["Nb", 0.0025, 0.5192, 0.4653], ["O", 0.8396, 0.0346, 0.6213], ["Nb", 0.1073, 0.4564, 0.9604], ["O", 0.7041, 0.6114, 0.2801], ["O", 0.2828, 0.2492, 0.4403], ["O", 0.1982, 0.0494, 0.5388], ["O", 0.5168, 0.787, 0.6088], ["O", 0.0722, 0.5089, 0.2908], ["O", 0.1598, 0.8592, 0.8964], ["Nb", 0.359, 0.3398, 0.3318], ["O", 0.982, 0.3123, 0.7392], ["O", 0.3621, 0.7195, 0.9406], ["O", 0.0217, 0.7985, 0.3407], ["Nb", 0.1117, 0.3946, 0.6808], ["B", 0.4693, 0.4712, 0.4683], ["Nb", 0.6574, 0.7466, 0.6427], ["B", 0.6179, 0.3291, 0.4449], ["O", 0.028, 0.6692, 0.1957], ["O", 0.2138, 0.3729, 0.2763], ["Nb", 0.6942, 0.561, 0.4091], ["O", 0.7279, 0.9443, 0.968], ["Nb", 0.6761, 0.6631, 0.9024], ["Nb", 0.333, 0.573, 0.6211], ["Nb", 0.1502, 0.228, 0.0434], ["B", 0.8715, 0.3266, 0.7556], ["B", 0.5106, 0.1613, 0.9939], ["O", 0.3395, 0.6081, 0.7617], ["O", 0.7118, 0.6758, 0.5265], ["O", 0.0811, 0.3809, 0.4215], ["O", 0.1326, 0.8345, 0.4917], ["B", 0.4357, 0.1002, 0.3493], ["O", 0.1048, 0.523, 0.1012], ["O", 0.0362, 0.3254, 0.9862], ["Nb", 0.1572, 0.1815, 0.4882], ["B", 0.5996, 0.1382, 0.4138], ["O", 0.1495, 0.1123, 0.9441], ["O", 0.4462, 0.4814, 0.5863], ["O", 0.655, 0.6355, 0.746], ["B", 0.0701, 0.5686, 0.1936], ["B", 0.0599, 0.1355, 0.2481], ["O", 0.7417, 0.8735, 0.6283], ["B", 0.0739, 0.7638, 0.4311], ["O", 0.0612, 0.2157, 0.1714], ["O", 0.6658, 0.8781, 0.1968], ["B", 0.7789, 0.9639, 0.6781], ["O", 0.6848, 0.8128, 0.8278], ["O", 0.2547, 0.0084, 0.7495], ["O", 0.3821, 0.5318, 0.9873], ["O", 0.852, 0.0011, 0.113], ["Nb", 0.1364, 0.9986, 0.83], ["Nb", 0.2347, 0.7257, 0.852], ["O", 0.4442, 0.2492, 0.9813], ["O", 0.264, 0.1644, 0.1314], ["O", 0.414, 0.3852, 0.1942], ["O", 0.4784, 0.0747, 0.0558], ["O", 0.7155, 0.1639, 0.1575], ["O", 0.6959, 0.4025, 0.4259], ["Nb", 0.9296, 0.1483, 0.6722], ["B", 0.9009, 0.0419, 0.2066], ["O", 0.8364, 0.0869, 0.2842], ["O", 0.4274, 0.1981, 0.2951], ["O", 0.6447, 0.224, 0.4665], ["O", 0.5081, 0.3587, 0.4401], ["O", 0.7585, 0.9851, 0.7863], ["Nb", 0.3572, 0.0453, 0.1508], ["O", 0.5009, 0.0939, 0.4395], ["B", 0.1267, 0.4131, 0.3249], ["B", 0.8626, 0.4879, 0.8754], ["O", 0.7355, 0.7376, 0.0209], ["B", 0.4096, 0.7934, 0.5726], ["O", 0.387, 0.0129, 0.3025], ["B", 0.4238, 0.6288, 0.9585], ["O", 0.1744, 0.2743, 0.6257], ["O", 0.5435, 0.5514, 0.4334], ["O", 0.1979, 0.5031, 0.6022], ["O", 0.5764, 0.4246, 0.0388], ["Nb", 0.7745, 0.8534, 0.1162], ["O", 0.8438, 0.1779, 0.9513], ["O", 0.0096, 0.0393, 0.22], ["Nb", 0.7431, 0.108, 0.0144], ["O", 0.3625, 0.6983, 0.5375], ["O", 0.8664, 0.5382, 0.4246], ["O", 0.0659, 0.6583, 0.4658], ["O", 0.2203, 0.7713, 0.7042], ["O", 0.0036, 0.1811, 0.5482], ["O", 0.5357, 0.6408, 0.947], ["O", 0.8896, 0.7981, 0.204], ["B", 0.9795, 0.7535, 0.2487], ["O", 0.2901, 0.9347, 0.1011], ["O", 0.6499, 0.097, 0.3247], ["B", 0.7218, 0.912, 0.8612], ["O", 0.1046, 0.1479, 0.3473], ["O", 0.9905, 0.476, 0.6073], ["O", 0.7836, 0.5584, 0.9115], ["Nb", 0.4417, 0.3939, 0.0436], ["O", 0.0097, 0.0938, 0.7843], ["O", 0.075, 0.9247, 0.6988], ["Nb", 0.1983, 0.9027, 0.6117], ["O", 0.3544, 0.8858, 0.5774]]}, "structure_after_r2scan": {"lattice_angstrom": [[12.378, 0.25, -0.301], [0.25, 12.218, 0.146], [-0.301, 0.146, 12.282]], "sites_fractional": [["O", 0.1734, 0.4186, 0.8159], ["O", 0.5938, 0.1547, 0.9468], ["B", 0.7359, 0.1178, 0.2552], ["O", 0.8108, 0.2635, 0.7023], ["O", 0.3641, 0.4656, 0.4223], ["O", 0.1596, 0.6179, 0.8974], ["O", 0.2382, 0.3581, 0.0228], ["O", 0.8275, 0.4253, 0.8025], ["O", 0.9742, 0.5148, 0.8949], ["Nb", 0.9993, 0.5224, 0.4534], ["O", 0.8325, 0.0447, 0.6249], ["Nb", 0.1145, 0.4615, 0.958], ["O", 0.6769, 0.6053, 0.275], ["O", 0.2767, 0.2456, 0.4448], ["O", 0.1856, 0.053, 0.5361], ["O", 0.5183, 0.7906, 0.6114], ["O", 0.0688, 0.5089, 0.2866], ["O", 0.1665, 0.8616, 0.8983], ["Nb", 0.3613, 0.3346, 0.3432], ["O", 0.9822, 0.3213, 0.735], ["O", 0.3742, 0.7179, 0.9372], ["O", 0.0226, 0.8071, 0.3287], ["Nb", 0.1134, 0.3971, 0.6798], ["B", 0.472, 0.4652, 0.479], ["Nb", 0.6633, 0.7514, 0.6372], ["B", 0.6269, 0.326, 0.4548], ["O", 0.0219, 0.6734, 0.1891], ["O", 0.2152, 0.3727, 0.2768], ["Nb", 0.6849, 0.5612, 0.4082], ["O", 0.7167, 0.9459, 0.9623], ["Nb", 0.676, 0.661, 0.8979], ["Nb", 0.3373, 0.5662, 0.6257], ["Nb", 0.1607, 0.2279, 0.0427], ["B", 0.873, 0.3415, 0.7491], ["B", 0.4996, 0.1542, 0.0016], ["O", 0.3446, 0.5982, 0.7662], ["O", 0.7071, 0.6823, 0.5172], ["O", 0.0818, 0.3762, 0.4173], ["O", 0.1281, 0.835, 0.4903], ["B", 0.452, 0.0894, 0.3649], ["O", 0.1044, 0.5267, 0.099], ["O", 0.0454, 0.3291, 0.9764], ["Nb", 0.1462, 0.1909, 0.4832], ["B", 0.6174, 0.135, 0.4221], ["O", 0.1624, 0.1174, 0.9379], ["O", 0.4546, 0.4742, 0.597], ["O", 0.6797, 0.6355, 0.7401], ["B", 0.067, 0.5715, 0.1885], ["B", 0.0565, 0.1416, 0.2373], ["O", 0.7488, 0.8761, 0.6254], ["B", 0.0708, 0.7685, 0.4244], ["O", 0.0646, 0.2234, 0.1613], ["O", 0.6534, 0.8936, 0.1903], ["B", 0.7746, 0.9698, 0.6765], ["O", 0.6766, 0.815, 0.8222], ["O", 0.2556, 0.0083, 0.7475], ["O", 0.388, 0.5283, 0.9921], ["O", 0.8459, 0.9963, 0.1077], ["Nb", 0.1406, 0.003, 0.8273], ["Nb", 0.2397, 0.7277, 0.8531], ["O", 0.4297, 0.2441, 0.9964], ["O", 0.2615, 0.1455, 0.1424], ["O", 0.4163, 0.3824, 0.2093], ["O", 0.4777, 0.0645, 0.0646], ["O", 0.7117, 0.164, 0.1541], ["O", 0.6996, 0.4021, 0.4355], ["Nb", 0.9239, 0.1595, 0.6664], ["B", 0.9005, 0.0397, 0.1982], ["O", 0.8408, 0.0798, 0.2801], ["O", 0.4275, 0.1896, 0.3134], ["O", 0.6621, 0.2196, 0.4757], ["O", 0.5152, 0.3523, 0.4507], ["O", 0.746, 0.9894, 0.7818], ["Nb", 0.3672, 0.03, 0.1647], ["O", 0.5263, 0.0844, 0.4523], ["B", 0.1271, 0.4107, 0.3225], ["B", 0.8685, 0.4976, 0.8744], ["O", 0.7112, 0.7385, 0.0235], ["B", 0.4087, 0.7928, 0.5766], ["O", 0.4092, 0.9998, 0.3178], ["B", 0.4313, 0.6194, 0.9511], ["O", 0.1704, 0.2725, 0.6263], ["O", 0.5391, 0.5477, 0.4408], ["O", 0.2016, 0.5004, 0.6024], ["O", 0.5768, 0.4017, 0.0571], ["Nb", 0.7582, 0.8553, 0.1136], ["O", 0.8254, 0.182, 0.9448], ["O", 0.0089, 0.0468, 0.2013], ["Nb", 0.7327, 0.1098, 0.0106], ["O", 0.3666, 0.6954, 0.5457], ["O", 0.862, 0.5438, 0.4108], ["O", 0.0598, 0.6613, 0.4572], ["O", 0.2222, 0.7707, 0.7055], ["O", 0.9941, 0.1915, 0.5431], ["O", 0.5398, 0.6164, 0.9245], ["O", 0.8714, 0.7915, 0.2081], ["B", 0.9721, 0.7555, 0.2438], ["O", 0.3079, 0.9154, 0.1188], ["O", 0.6589, 0.1026, 0.327], ["B", 0.7106, 0.9145, 0.8553], ["O", 0.0915, 0.1525, 0.3422], ["O", 0.992, 0.482, 0.5975], ["O", 0.7916, 0.5608, 0.9255], ["Nb", 0.4408, 0.388, 0.0576], ["O", 0.0093, 0.1006, 0.7805], ["O", 0.0757, 0.9283, 0.6971], ["Nb", 0.1942, 0.9073, 0.6086], ["O", 0.3482, 0.8856, 0.578]]}, "run_times": ["r²SCAN and HSE06 on the channel's crystal in our DFT code (8 atoms): 26 s on 16 vCPUs (Intel Xeon).", "melt and quench of the insulator on the channel with PET-MAD, 10 runs (224 atoms): 628 to 1,388 s each on 16 vCPUs (AMD EPYC, Intel Xeon).", "r²SCAN relaxation of the stack in our DFT code, 10 runs (224 atoms): 188 to 330 s each on 16 vCPUs (Intel Xeon).", "melt, quench and vibrations of the glass with PET-MAD, on its energy's gradient, 6 runs (108 atoms): 3,241 to 3,745 s each on 4 vCPUs (AMD EPYC).", "r²SCAN relaxation of the glass in our DFT code, 6 runs (108 atoms): 176 to 920 s each on 16 vCPUs (AMD EPYC, Intel Xeon).", "levels of the glass in our DFT code, once with HSE06 and twice with dielectric-dependent PBE0, 6 runs (108 atoms): 249 to 489 s each on 16 vCPUs (AMD EPYC, Intel Xeon)."]}